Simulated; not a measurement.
{"material": "amorphous SiO₂/largely crystalline HfO₂ with an oxide layer of 50% Ce and 50% Y", "family": "dipole layers between amorphous silica and largely crystalline hafnia", "design": {"dopant": "Y", "codopant": "Ce", "share": 50}, "added_cations_1e14_per_cm2": {"Ce": 3.63, "Y": 3.63}, "method": "Learned potentials made this structure. NEP89 quenched the two films, and PET-MAD relaxed them, and then, with every mass set to 25 u, melted the middle of the stack at 5000 K, held it at 3200 K for 4.5 ps, cooled it to 1400 K in 9 ps and then to 100 K, and relaxed it. r²SCAN at 500 eV (PAW, Γ point, dipole correction) then relaxed it for up to 12 steps, towards 0.12 eV/Å. Atoms tagged 0 stayed where the potentials put them, and those tagged 2 moved as one body. The undoped stacks' and crystalline oxides' values were calculated beforehand in the DFT code, with the same PAW files. A threshold shift is the vacuum step of a blank, which is the same stack with a layer of HfO₂, less this stack's.", "check_against_measurements": "This method missed its check: for six elements, differences between mean shifts were 0.32 V off, where 0.25 was allowed and predicting no change gives 0.44. That supports a large change's direction, and not its size. The other quantities are unchecked. No measured shift was compared for Ce. Measured with Y alone, in other stacks: −0.14 V for 0.1 nm of its oxide, and −0.22 V for 0.7 nm (Zheng et al., IEEE Transactions on Electron Devices, 2022).", "limits": "There is no silicon channel, gate metal or fixed charge, and the layer was put at the interface by hand. The potentials have no explicit long-range electrostatics. PET-MAD's energies favour large dipoles more than r²SCAN's do, so it probably exaggerates differences between layers. The slab's free faces can set its gap. The melt's height is fixed by an assumed volume for each oxide, which the added thickness mostly repeats.", "note": "This is one small glass. Its step scatters from glass to glass by 0.6 to 1.2 V, depending on the layer, so only the mean of many is a prediction. A state's shares are as the DFT code divides it among the atoms, and another division would give other shares.", "zero_of_the_shifts": "The blank only adds HfO₂ to HfO₂, which should shift nothing, yet its vacuum step lies 0.26 ± 0.05 V from that of the stack with no layer, for an unknown cause. So the zero of these shifts is unsure by about that much, and those from the blank were mostly more negative than the measured ones.", "threshold_shift_of_all_cells_V": {"mean": -0.413, "standard_error": 0.062, "cells": 125, "mean_from_the_stack_with_no_layer": -0.145}, "r2SCAN": {"vacuum_step_hafnia_less_silica_eV": 0.71, "slab_gap_eV": 1.704, "highest_filled_state_shares": {"O": 0.93, "Si": 0.0, "Hf": 0.02, "Y": 0.04, "Ce": 0.01}, "lowest_empty_state_shares": {"O": 0.04, "Si": 0.0, "Hf": 0.0, "Y": 0.0, "Ce": 0.96}, "threshold_shift_V": -2.062, "largest_force_left_eV_per_angstrom": 0.258, "dopants": {"Ce": {"effective_coordination_number": 4.42, "oxygen_bond_angstrom": 2.205, "share_of_its_oxygens_on_Si": 0.0, "share_of_its_oxygens_on_Hf": 0.62}, "Y": {"effective_coordination_number": 4.99, "oxygen_bond_angstrom": 2.252, "share_of_its_oxygens_on_Si": 0.0, "share_of_its_oxygens_on_Hf": 0.67}}, "Si_O_Si_bridges": 48, "oxygens_on_one_Si": 0, "O_O_bonds": 0}, "structure_from_the_learned_potentials": {"cell_angstrom": [10.5, 10.5, 29.0], "elements": "O O O O Si O O Si O Si O Si O O O O O Si Si O O Si Si Si O Si O O O Si O O O Si Si O O O Si O Si O O Si O Si O O Si O O O O O Si O O O O O O Si O Si Si O O O Si O O Si O O Hf O O O O O Hf O Hf Hf O O O Hf Hf O Hf Hf O O Hf Hf O O O O O O O O O Hf O O Hf Hf O O O O O O O Hf O O O Hf Hf Hf O Hf Hf O O O Hf O O O Hf O O O Hf O Hf O Hf O Y O O Ce Ce O Y Ce O O O O O Y Ce O O O O Y O O", "tags": "1110101011001110101010100111111101010000011100000000000110011100111100011122121222121121222221111111221212212122121121211121112222122112211121221111111111111111111111", "positions_angstrom": [[2.41, 5.817, 11.299], [7.7, 8.38, 9.428], [9.88, 2.437, 11.874], [5.884, 2.443, 5.346], [0.758, 1.733, 11.371], [0.564, 1.267, 5.261], [7.256, 1.755, 11.828], [8.22, 1.629, 8.146], [8.671, 6.027, 9.312], [3.65, 5.346, 10.347], [4.979, 0.571, 7.112], [3.121, 4.092, 7.529], [7.926, 5.614, 15.059], [0.486, 9.386, 9.566], [0.901, 8.014, 11.792], [8.508, 2.124, 5.106], [9.106, 9.331, 11.454], [9.2, 8.319, 5.723], [1.425, 8.279, 8.833], [8.0, 7.351, 5.117], [5.77, 0.935, 9.702], [5.835, 0.018, 8.365], [7.728, 8.598, 11.036], [1.862, 1.843, 8.623], [3.276, 1.653, 5.477], [4.317, 7.812, 8.912], [8.502, 2.125, 9.64], [3.134, 4.953, 8.879], [10.184, 5.726, 11.465], [0.999, 6.564, 11.027], [8.053, 4.27, 11.223], [0.919, 6.848, 9.426], [7.012, 6.582, 7.394], [8.641, 5.759, 10.92], [3.934, 6.487, 6.016], [2.936, 8.516, 9.378], [9.583, 1.3, 7.343], [5.411, 6.386, 5.322], [4.66, 1.943, 6.296], [0.157, 7.94, 5.074], [6.974, 6.236, 5.793], [0.786, 0.188, 11.849], [3.235, 1.863, 9.534], [8.425, 2.681, 11.154], [1.915, 0.639, 7.532], [9.534, 1.0, 5.739], [1.792, 3.168, 7.661], [2.84, 7.321, 5.157], [8.152, 7.243, 8.355], [7.395, 0.229, 7.958], [2.162, 9.77, 5.271], [4.149, 7.168, 7.458], [7.429, 4.682, 5.475], [3.195, 5.057, 6.241], [1.643, 8.293, 5.654], [4.217, 3.938, 10.989], [4.648, 6.633, 10.04], [9.048, 9.944, 5.472], [7.467, 2.858, 7.388], [7.815, 7.036, 11.612], [4.66, 1.412, 11.859], [6.1, 0.757, 11.273], [4.41, 3.12, 7.385], [1.981, 0.748, 5.886], [3.616, 2.409, 11.012], [0.708, 1.817, 9.742], [5.368, 9.026, 8.744], [2.198, 2.375, 11.861], [7.337, 3.072, 5.78], [9.196, 7.953, 7.326], [1.437, 8.235, 7.251], [0.196, 9.353, 11.174], [5.52, 0.956, 18.091], [0.307, 6.049, 19.946], [2.172, 0.591, 23.498], [0.42, 6.989, 23.922], [3.946, 3.473, 20.309], [2.176, 9.837, 21.914], [9.076, 8.65, 18.573], [5.673, 9.845, 21.91], [9.171, 0.592, 23.496], [5.673, 7.318, 22.111], [9.344, 10.238, 19.767], [5.672, 0.594, 23.495], [9.143, 6.127, 17.959], [0.155, 8.592, 16.502], [5.672, 2.068, 22.105], [7.199, 2.271, 18.216], [7.424, 8.431, 22.394], [7.423, 4.549, 23.867], [5.672, 5.844, 23.499], [0.424, 3.177, 22.396], [3.924, 4.548, 23.871], [2.248, 3.616, 18.399], [7.405, 7.464, 18.605], [0.541, 2.26, 18.55], [7.782, 0.995, 16.614], [1.447, 0.538, 15.07], [9.936, 0.651, 17.991], [5.554, 8.765, 18.159], [0.423, 4.547, 23.867], [9.173, 7.313, 22.101], [3.958, 0.763, 20.069], [7.426, 6.991, 23.921], [0.558, 0.818, 20.179], [7.423, 3.181, 22.393], [2.173, 7.31, 22.108], [7.284, 3.578, 16.607], [3.921, 8.429, 22.398], [9.161, 4.839, 19.812], [7.423, 9.799, 23.869], [0.421, 9.797, 23.865], [7.49, 5.973, 20.05], [2.173, 2.06, 22.106], [7.554, 0.694, 19.63], [5.811, 6.156, 18.218], [3.92, 6.99, 23.926], [5.69, 4.82, 19.837], [9.174, 2.063, 22.106], [5.488, 3.532, 18.277], [0.587, 8.729, 20.098], [2.077, 4.99, 19.867], [3.922, 3.18, 22.396], [3.946, 7.248, 18.288], [7.18, 8.67, 20.274], [2.267, 10.065, 19.819], [2.172, 5.84, 23.499], [5.672, 4.596, 21.912], [3.922, 1.74, 23.922], [3.924, 9.798, 23.871], [3.905, 2.244, 18.61], [7.422, 1.742, 23.92], [9.17, 9.841, 21.911], [2.434, 8.788, 18.103], [5.656, 10.071, 19.763], [9.174, 4.59, 21.91], [0.422, 1.738, 23.925], [0.447, 3.519, 20.258], [0.391, 7.612, 18.326], [3.94, 8.698, 20.238], [9.172, 5.843, 23.493], [2.013, 6.265, 18.149], [0.424, 8.426, 22.393], [2.175, 4.589, 21.915], [2.774, 10.276, 16.39], [3.587, 2.386, 16.467], [4.666, 10.484, 15.23], [6.555, 9.901, 16.087], [6.004, 5.169, 15.948], [2.462, 3.869, 14.368], [9.105, 7.465, 15.348], [2.095, 4.707, 16.208], [7.304, 3.427, 20.189], [5.244, 3.733, 14.522], [3.975, 6.276, 16.423], [6.542, 9.67, 11.515], [0.472, 3.007, 16.574], [9.95, 0.217, 15.857], [3.808, 2.273, 14.436], [3.896, 5.988, 19.874], [9.154, 3.305, 18.435], [0.344, 5.788, 15.703], [7.279, 7.781, 16.533], [9.272, 4.371, 16.397], [8.412, 9.494, 14.833], [2.238, 0.96, 18.21]]}, "structure_after_r2SCAN": {"cell_angstrom": [10.5, 10.5, 29.0], "elements": "O O O O Si O O Si O Si O Si O O O O O Si Si O O Si Si Si O Si O O O Si O O O Si Si O O O Si O Si O O Si O Si O O Si O O O O O Si O O O O O O Si O Si Si O O O Si O O Si O O Hf O O O O O Hf O Hf Hf O O O Hf Hf O Hf Hf O O Hf Hf O O O O O O O O O Hf O O Hf Hf O O O O O O O Hf O O O Hf Hf Hf O Hf Hf O O O Hf O O O Hf O O O Hf O Hf O Hf O Y O O Ce Ce O Y Ce O O O O O Y Ce O O O O Y O O", "tags": "1110101011001110101010100111111101010000011100000000000110011100111100011122121222121121222221111111221212212122121121211121112222122112211121221111111111111111111111", "positions_angstrom": [[2.386, 5.815, 11.291], [7.7, 8.389, 9.412], [9.84, 2.456, 11.826], [5.884, 2.443, 5.346], [0.709, 1.752, 11.332], [0.564, 1.267, 5.261], [7.216, 1.771, 11.818], [8.22, 1.629, 8.146], [8.661, 6.03, 9.308], [3.633, 5.342, 10.351], [4.979, 0.571, 7.112], [3.121, 4.092, 7.529], [6.783, 5.641, 15.013], [0.456, 9.384, 9.551], [0.904, 8.029, 11.764], [8.508, 2.124, 5.106], [9.09, 9.337, 11.45], [9.2, 8.319, 5.723], [1.408, 8.279, 8.835], [8.0, 7.351, 5.117], [5.768, 0.944, 9.688], [5.835, 0.018, 8.365], [7.71, 8.606, 11.022], [1.862, 1.843, 8.623], [3.276, 1.653, 5.477], [4.303, 7.814, 8.916], [8.471, 2.134, 9.634], [3.129, 4.952, 8.877], [10.158, 5.738, 11.449], [0.977, 6.568, 11.024], [8.012, 4.286, 11.211], [0.903, 6.846, 9.417], [7.012, 6.582, 7.394], [8.616, 5.77, 10.92], [3.934, 6.487, 6.016], [2.921, 8.518, 9.376], [9.583, 1.3, 7.343], [5.411, 6.386, 5.322], [4.66, 1.943, 6.296], [0.157, 7.94, 5.074], [6.974, 6.236, 5.793], [0.779, 0.208, 11.807], [3.206, 1.88, 9.564], [8.379, 2.698, 11.142], [1.915, 0.639, 7.532], [9.534, 1.0, 5.739], [1.792, 3.168, 7.661], [2.84, 7.321, 5.157], [8.152, 7.243, 8.355], [7.395, 0.229, 7.958], [2.162, 9.77, 5.271], [4.149, 7.168, 7.458], [7.429, 4.682, 5.475], [3.195, 5.057, 6.241], [1.643, 8.293, 5.654], [4.194, 3.939, 10.996], [4.629, 6.633, 10.039], [9.048, 9.944, 5.472], [7.467, 2.858, 7.388], [7.78, 7.046, 11.587], [4.616, 1.373, 11.838], [6.057, 0.764, 11.267], [4.41, 3.12, 7.385], [1.981, 0.748, 5.886], [3.594, 2.413, 11.057], [0.678, 1.827, 9.708], [5.354, 9.027, 8.737], [2.139, 2.398, 11.856], [7.337, 3.072, 5.78], [9.196, 7.953, 7.326], [1.437, 8.235, 7.251], [0.18, 9.36, 11.166], [4.255, 0.892, 18.113], [-0.963, 5.995, 19.953], [0.884, 0.568, 23.532], [-0.869, 6.966, 23.956], [2.55, 3.427, 20.315], [0.887, 9.814, 21.948], [7.804, 8.577, 18.425], [4.385, 9.822, 21.944], [7.883, 0.569, 23.53], [4.384, 7.294, 22.145], [8.002, 10.106, 19.763], [4.384, 0.571, 23.528], [7.871, 6.098, 17.947], [-0.842, 8.559, 16.523], [4.384, 2.045, 22.138], [5.913, 2.278, 18.273], [6.135, 8.408, 22.428], [6.135, 4.526, 23.901], [4.384, 5.821, 23.533], [-0.864, 3.154, 22.43], [2.635, 4.525, 23.904], [0.85, 3.507, 18.379], [6.13, 7.395, 18.646], [-0.789, 2.15, 18.562], [6.427, 1.177, 16.556], [0.23, 0.477, 15.053], [8.55, 0.559, 18.021], [4.308, 8.726, 18.238], [-0.866, 4.524, 23.901], [7.885, 7.29, 22.135], [2.647, 0.714, 20.081], [6.137, 6.968, 23.955], [-0.751, 0.739, 20.152], [6.135, 3.158, 22.427], [0.884, 7.287, 22.142], [5.956, 3.835, 16.809], [2.633, 8.406, 22.432], [7.883, 4.779, 19.844], [6.134, 9.776, 23.903], [-0.867, 9.773, 23.898], [6.218, 5.941, 20.078], [0.884, 2.037, 22.14], [6.261, 0.672, 19.635], [4.509, 6.094, 18.27], [2.632, 6.967, 23.96], [4.413, 4.772, 19.885], [7.885, 2.04, 22.14], [4.202, 3.402, 18.441], [-0.764, 8.673, 20.142], [0.809, 4.863, 19.895], [2.634, 3.157, 22.43], [2.692, 7.195, 18.417], [6.017, 8.678, 20.278], [0.968, 10.035, 19.845], [0.884, 5.817, 23.533], [4.384, 4.572, 21.946], [2.634, 1.717, 23.956], [2.636, 9.775, 23.905], [2.582, 2.182, 18.607], [6.133, 1.718, 23.953], [7.882, 9.817, 21.945], [1.124, 8.65, 18.268], [4.378, 10.055, 19.809], [7.885, 4.567, 21.944], [-0.866, 1.715, 23.959], [-0.849, 3.458, 20.291], [-0.82, 7.52, 18.423], [2.69, 8.649, 20.273], [7.884, 5.82, 23.527], [0.796, 6.159, 18.212], [-0.865, 8.403, 22.427], [0.886, 4.566, 21.949], [1.273, 9.8, 16.317], [2.392, 2.699, 16.561], [3.325, 10.392, 15.407], [5.258, 9.923, 16.259], [4.813, 5.327, 15.88], [1.149, 3.728, 14.422], [7.875, 7.484, 15.651], [0.944, 4.733, 16.24], [6.069, 3.412, 20.236], [4.014, 3.725, 14.569], [2.696, 6.359, 16.428], [6.52, 9.676, 11.479], [-1.016, 2.675, 16.502], [8.697, 0.454, 15.878], [2.578, 2.213, 14.596], [2.623, 5.927, 19.968], [7.89, 3.256, 18.459], [-0.87, 5.709, 15.836], [5.867, 7.653, 16.549], [8.017, 4.291, 16.386], [7.156, 9.513, 15.075], [0.953, 0.818, 18.112]]}, "run_times": ["melt and quench of 2 cells with the learned potential PET-MAD, 64 runs (166 atoms): 2,122 to 6,489 s each on 4 vCPUs (AMD EPYC, Intel Xeon).", "r²SCAN relaxation, 128 runs (166 atoms): 437 to 18,633 s each on 16 vCPUs (AMD EPYC, Intel Xeon).", "HSE06 single point, 4 runs (166 atoms): 492 to 839 s each on 16 vCPUs (AMD EPYC)."]}